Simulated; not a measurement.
{"formula": "La2CuGa", "space_group": "P4/mmm", "property": "relaxed structure and formation energy", "method": {"name": "r²SCAN", "program": "dft", "known_error": "On alloys and other crystals with few anions or none in our tests, it missed measured formation enthalpies by 0.05 eV per atom and volumes by 1.5% on average. Its competing phases and elements may have used any of our builds. Put on one zero, their energies agreed within 0.13 meV per atom in nine of ten, but about one magnetic run in fifty ended in another state."}, "notes": ["A learned potential took the relaxation's first steps, and DFT finished it. No distortion of lower symmetry was looked for, except any that an order of spins or orbitals brings, so the crystal may be unstable against one.", "The hull is built from a list of measured and predicted phases of these elements, in the same method. Most of those were relaxed by a learned potential and then loosely by DFT, which in a few left the potential's cell as it was.", "In our tests the cohesive energies of 22 transition metals missed by 0.4 eV per atom on average, and a compound carries its elements' errors in proportion.", "The states at the Fermi level are averaged over about 0.1 eV.", "The formation energy is relative to double hcp La, fcc Cu and α-Ga."], "caution": "Some of these results are doubtful; see the notes after them.", "structure": {"cell": {"a": 3.676, "c": 7.565}, "sites": [["La", "2g", 0, 0, 0.2436], ["Cu", "1c", 0.5, 0.5, 0], ["Ga", "1d", 0.5, 0.5, 0.5]], "relaxed_in": "r²SCAN", "before_relaxation": {"source": "a calculated one from the Alexandria database", "space_group": "P4/mmm", "cell": {"a": 3.686, "c": 7.571}, "sites": [["La", "2g", 0, 0, 0.2455], ["Cu", "1c", 0.5, 0.5, 0], ["Ga", "1d", 0.5, 0.5, 0.5]]}}, "values": {"formation_energy_eV_per_atom": -0.362, "energy_above_hull_meV_per_atom": 76, "cohesive_energy_eV_per_atom": 4.01, "band_gap_eV": 0.0, "states_at_fermi_level_per_eV_per_atom": 0.79, "unenhanced_sommerfeld_coefficient_mJ_per_K2_per_mol_of_atoms": 1.85, "density_g_per_cm3": 6.68, "volume_Å3_per_atom": 25.56, "magnetic_order": "ferromagnetic", "kind_of_order_is_decided_in_this_method": false, "net_moment_μB_per_formula_unit": 0.2, "dimensions_of_bonding": 3, "is_polar": false, "nearest_neighbours_Å": {"La–Cu": 3.19, "La–Ga": 3.24}, "neighbours": {"La": "4 Cu at 3.19 Å, 4 Ga at 3.24 Å and 6 La (4 at 3.68, 1 at 3.69 and 1 at 3.88 Å)", "Cu": "8 La at 3.19 Å [cube]", "Ga": "8 La at 3.24 Å"}, "shortest_distances_of_other_pairs_Å": {"Cu–Cu": 3.68, "Ga–Ga": 3.68, "Cu–Ga": 3.78}, "lowest_mixture_of_other_formulas": [{"formula": "La5Ga3", "space_group": "P4/ncc", "share_of_atoms": 0.5, "formation_energy_eV_per_atom": -0.557, "structure_is_from": "the Materials Project"}, {"formula": "LaCu2", "space_group": "P6/mmm", "share_of_atoms": 0.375, "formation_energy_eV_per_atom": -0.195, "structure_is_from": "the Materials Project"}, {"formula": "LaGa", "space_group": "Cmcm", "share_of_atoms": 0.125, "formation_energy_eV_per_atom": -0.69, "structure_is_from": "the Materials Project"}], "energy_above_that_mixture_meV_per_atom": 76}, "notes_on_the_results": {"notes": ["Its moments are too faint for the states to be ranked, so the kind of order isn't decided.", "Another structure of this formula, one from Alexandria in space group Pmmn, lies 34 meV per atom below the crystal. That structure has a formation energy of −0.396 eV per atom and 24.9 Å³ per atom, and is listed with 8 atoms in its primitive cell. On its own mesh of k-points, that structure's gap is zero in r²SCAN.", "DFT often gives a metal weak moments that the real one lacks, so this one's may not be real."]}, "run_times": {"relaxation_and_ground_state": ["The learned potential PET-MAD, first guess at the structure, which DFT may not use (4 atoms): 11 s on 4 vCPUs (AMD EPYC).", "r²SCAN single point, 9 runs: from 8 s (4 atoms, 100 k-points, spin-polarised) to 33 s (8 atoms, 196 k-points, spin-polarised, light settings) on 4 vCPUs (Intel Xeon), summing to 2.7 min.", "r²SCAN relaxation (4 atoms, 384 k-points, spin-polarised, 4 steps): 27 s on 4 vCPUs (Intel Xeon).", "r²SCAN relaxation (4 atoms, 1,944 k-points, spin-polarised, 5 steps): 52 s on 16 vCPUs (Intel Xeon).", "r²SCAN single point with band energies (4 atoms, 1,944 k-points, bands at 205 k-points, spin-polarised): 27 s on 16 vCPUs (Intel Xeon).", "Together these used 35 vCPU-minutes."]}}